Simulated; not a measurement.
{"formula": "Ti2Co2IrPtAl2", "space_group": "P-4m2", "property": "magnetic ground state among collinear orders", "method": {"name": "r²SCAN", "program": "dft", "known_error": "On metals of V to Ni other than oxides and halides in our tests, it told rightly whether a magnet has a net moment or is an antiferromagnet in 82 of 96, made strong magnets' net moments 14% too large on average, and gave moments to 13 of 22 that have no magnetic order. Its competing phases and elements may have used any of our builds. Put on one zero, their energies agreed within 0.13 meV per atom in nine of ten, but about one magnetic run in fifty ended in another state."}, "notes": ["The moments are spins alone, and a site's is that within a sphere whose radius is about 0.4 of its atom's shortest bond.", "A label such as Co1 counts that element's sites, in the structure's order.", "The values with spin–orbit coupling rest on a further run, with no atom moved and the spins started along c. All the others leave it out.", "The polarisation is averaged over about 0.1 eV.", "Moments that are too large can reverse the polarisation's sign, as they do in iron.", "In our tests r²SCAN made most magnetic metals' net moments too large, a few by over half. A weak moment can be several times too large, and even a large one may not be real."], "caution": "Some of these results are doubtful; see the notes after them.", "structure": {"cell": {"a": 4.264, "c": 6.033}, "sites": [["Ti", "2g", 0, 0.5, 0.2445], ["Co", "1a", 0, 0, 0], ["Co", "1c", 0.5, 0.5, 0.5], ["Ir", "1b", 0.5, 0.5, 0], ["Pt", "1d", 0, 0, 0.5], ["Al", "2g", 0, 0.5, 0.7515]], "relaxed_in": "r²SCAN", "starting_structure": "a calculated one from the Open Quantum Materials Database"}, "values": {"magnetic_order": "ferrimagnetic", "kind_of_order_is_decided_in_this_method": false, "net_moment_μB_per_formula_unit": 0.12, "magnetisation_T": 0.013, "site_moments_μB": {"Co1": 1.6, "Co2": -1.6, "Ir": 0.08, "Pt": -0.04}, "spin_polarisation_at_fermi_level_percent": 15, "with_spin_orbit": {"sizes_of_spin_moments_μB": {"Co": 1.6}, "net_spin_moment_μB_per_formula_unit": 0.07}, "without_it_on_the_same_k_points": {"sizes_of_spin_moments_μB": {"Co": 1.6}, "net_spin_moment_μB_per_formula_unit": 0.07}, "list_of_orders": [{"order": "the ground state's order (spins opposed in none of the Co1–Co1 pairs at 4.26 Å, none of the Co2–Co2 pairs at 4.26 Å, all of the Co1–Co2 pairs at 4.26 Å and none of the Co1–Co1 pairs at 6.03 Å)", "energy_meV_per_magnetic_atom": -17.7}, {"order": "spins opposed in all of the Co1–Co1 pairs at 4.26 Å, all of the Co2–Co2 pairs at 4.26 Å, half of the Co1–Co2 pairs at 4.26 Å and none of the Co1–Co1 pairs at 6.03 Å", "energy_meV_per_magnetic_atom": -17.5}, {"order": "spins opposed in none of the Co1–Co1 pairs at 4.26 Å, all of the Co2–Co2 pairs at 4.26 Å, half of the Co1–Co2 pairs at 4.26 Å and none of the Co1–Co1 pairs at 6.03 Å", "energy_meV_per_magnetic_atom": -15.0}, {"order": "parallel spins", "energy_meV_per_magnetic_atom": 0}]}, "ground_state": {"method": "r²SCAN", "program": "dft", "energy_above_hull_meV_per_atom": 0}, "notes_on_the_results": {"notes": ["By their coarse meshes of k-points, the list's energies can be several meV off.", "The magnetic order is undecided, since the lowest states are too close to rank with confidence. One of them has a net moment of 1.6 μB per formula unit, and the values are for another. Spins are opposed in all of the Co1–Co2 pairs at 4.26 Å and in none of the Co1–Co1 pairs at 6.03 Å.", "This is the lowest state found from 11 collinear starts. The list's distances and energies, per Co, are from rougher runs with fewer k-points, on the structure relaxed from parallel spins. With the full k-points, and relaxed only where that promised a gain, this state lies 16.8 meV per Co below parallel spins. Relaxing this order promised next to no gain, so its structure is the one to which the parallel start relaxed. The list leaves out further states, from +16.1 up."]}}